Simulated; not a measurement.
{"formula": "Ba7Ir(BO3)6", "space_group": "R-3", "property": "relaxed structure and formation energy", "method": {"name": "r²SCAN", "program": "The DFT code, and the DFT code for spin–orbit coupling, in r²SCAN's locally collinear form", "known_error": "On oxides and halides in our tests, it missed measured formation enthalpies by 0.07 eV per atom and volumes by 1% on average. Its competing phases and elements may have used any of our builds. Put on one zero, their energies agreed within 0.13 meV per atom in nine of ten, but about one magnetic run in fifty ended in another state."}, "notes": ["A learned potential took the relaxation's first steps, and DFT finished it. No distortion of lower symmetry was looked for, except any that an order of spins or orbitals brings, so the crystal may be unstable against one.", "The values with spin–orbit coupling rest on a further run, with no atom moved and the spins started along c. All the others leave it out.", "The hull is built from a list of measured and predicted phases of these elements, in the same method. Most of those were relaxed by a learned potential and then loosely by DFT, which in a few left the potential's cell as it was.", "In our tests the cohesive energies of 22 transition metals missed by 0.4 eV per atom on average, and a compound carries its elements' errors in proportion.", "A label such as Ba1 counts that element's sites, in the structure's order.", "The formation energy is relative to bcc Ba, fcc Ir, α-rhombohedral B and O₂ molecules.", "Our list of phases has no other structure of this formula, so none was compared.", "The magnetic orders were compared without spin–orbit coupling, which is strong on Ir, and can change which is lowest.", "r²SCAN can choose the wrong magnetic order, or give one to a crystal that really has none."], "caution": "Some of these results are doubtful; see the notes after them.", "structure": {"cell": {"a": 13.067, "c": 9.532}, "sites": [["Ba", "3a", 0, 0, 0], ["Ba", "18f", 0.0361, 0.4679, 0.3002], ["Ir", "3b", 0, 0, 0.5], ["B", "18f", 0.0569, 0.1887, 0.2544], ["O", "18f", 0.0084, 0.2534, 0.2052], ["O", "18f", 0.03, 0.1478, 0.3949], ["O", "18f", 0.0354, 0.8659, 0.1785]], "relaxed_in": "r²SCAN", "before_relaxation": {"source": "a guess, made by putting other elements into another crystal's structure, and relaxing or resizing it with learned potentials", "space_group": "R-3", "cell": {"a": 13.054, "c": 9.542}, "sites": [["Ba", "3a", 0, 0, 0], ["Ba", "18f", 0.037, 0.4682, 0.3], ["Ir", "3b", 0, 0, 0.5], ["B", "18f", 0.0555, 0.1893, 0.2544], ["O", "18f", 0.007, 0.2535, 0.2027], ["O", "18f", 0.0282, 0.1491, 0.3938], ["O", "18f", 0.0371, 0.8669, 0.1791]]}}, "values": {"formation_energy_eV_per_atom": -2.802, "energy_above_hull_meV_per_atom": 2, "cohesive_energy_eV_per_atom": 6.23, "band_gap_eV": 0.56, "gap_is_direct": false, "least_direct_gap_eV": 0.57, "density_g_per_cm3": 5.32, "volume_Å3_per_atom": 14.68, "magnetic_order": "ferromagnetic", "kind_of_order_is_decided_in_this_method": false, "net_moment_μB_per_formula_unit": 1.0, "formation_energy_with_spin_orbit_eV_per_atom": -2.807, "band_gap_with_spin_orbit_eV": 0.68, "dimensions_of_bonding": 3, "is_polar": false, "nearest_neighbours_Å": {"B–O": 1.36, "Ir–O": 2.03, "Ba–O": 2.64}, "neighbours": {"Ba1": "6 O at 2.64 Å [BaO₆ octahedron, angles 83 to 97°]", "Ba2": "8 O at 2.65 to 3.04 Å [1 more O at 3.22 Å]", "Ir": "6 O at 2.03 Å [IrO₆ octahedron, angles 82 to 98°]", "B": "3 O (1 at 1.36, 1 at 1.37 and 1 at 1.42 Å)", "O1": "1 B at 1.37 Å and 4 Ba at 2.79 to 3.04 Å", "O2": "1 B at 1.42 Å, 1 Ir at 2.03 Å (B–O–Ir 136°) and 2 Ba at 2.74 and 2.84 Å", "O3": "1 B at 1.36 Å and 3 Ba (1 at 2.64, 1 at 2.65 and 1 at 2.66 Å)"}, "shortest_distances_of_other_pairs_Å": {"Ba–B": 3.12, "Ba–Ir": 3.66}, "lowest_mixture_of_other_formulas": [{"formula": "Ba3(BO3)2", "space_group": "C2/c", "share_of_atoms": 0.688, "formation_energy_eV_per_atom": -3.026, "structure_is_from": "our own calculations"}, {"formula": "BaB2O4", "space_group": "P2_1/c", "share_of_atoms": 0.219, "formation_energy_eV_per_atom": -2.903, "structure_is_from": "our own calculations"}, {"formula": "IrO2", "space_group": "P4_2/mnm", "share_of_atoms": 0.094, "formation_energy_eV_per_atom": -0.949, "structure_is_from": "the Materials Project"}], "energy_above_that_mixture_meV_per_atom": 2}, "notes_on_the_results": {"notes": ["Another state ties with parallel spins, which are shown by convention.", "Through its 6 O, Ba1 shares corners with 12 Ba (Ba–O–Ba 106 to 135°) and 6 B. Through its 8 O, Ba2 shares edges with 7 Ba, 1 Ir and 2 B, and corners with 4 Ba and 4 B. Through its 6 O, Ir shares edges with 6 Ba, and corners with 6 B. Through its 3 O, B shares edges with 2 Ba, and corners with 5 Ba and 1 Ir.", "The BaB₂O₄ in the mixture lies 8 meV per atom below a measured form, which is in space group R3c (COD 2015570).", "The relaxed crystal is itself among the listed phases, one built by analogy with a form of Ba₇SnB₆O₁₈.", "The magnetic order is undecided, since the lowest states are too close to rank with confidence. The spins lie 8.1 Å or more apart and hardly couple, so they would be paramagnetic at all but the lowest temperatures.", "A distortion to a lower symmetry strains the crystal by up to 0.7% and shifts atoms by up to 0.06 Å, which is averaged out in the structure that is given. Before that averaging, Ir has 6 O (4 at 2.01 and 2 at 2.07 Å).", "The band gap is indirect, from the zone-boundary point k = (0.5, 0, 0.5) to a point near k = (0.97, −0.87, 0.14). Both edges of the gap belong to the minority spin. The least direct gap within one spin lies at the zone-boundary point k = (0.5, 0, 0.5). Here k is in the reciprocal axes of the conventional cell.", "Without a U, the gap in r²SCAN of a compound with moments on an open d shell can be several times too narrow.", "Spin–orbit coupling takes its largest spin moment from 0.48 to 0.27 μB.", "The two runs' gaps are 0.70 eV with the coupling and 0.58 eV without it, and the gap that is given adds that change to the ground state's own. The spins' common axis was held where it started, and another may be lower in energy.", "With spin–orbit coupling, Ir's spin density can point many ways within each atom, and r²SCAN has no unique form for that. The run with it takes the locally collinear form, which follows the spin's direction at each point. The gap and Ir's spin can depend strongly on that choice, and on the code. The projected form, which is the DFT code's default and takes only the spin along one axis, tends to give narrower gaps, and the multicollinear form wider ones. None is known to be the most accurate. We haven't tested this form's energies or densities of states against another code."]}, "run_times": {"relaxation_and_ground_state": ["The learned potential PET-MAD, first guess at the structure, which DFT may not use (32 atoms): 10 s on 4 vCPUs (Intel Xeon).", "r²SCAN single point, 6 runs (spin-polarised): from 15 s (32 atoms, 3×3×3 k-mesh, light settings) to 83 s (32 atoms, 6×6×6 k-mesh) on 16 vCPUs (AMD EPYC), summing to 3.1 min.", "r²SCAN relaxation (32 atoms, 100 k-points, spin-polarised, 8 steps): 4.1 min on 16 vCPUs (AMD EPYC).", "r²SCAN single point, 17 runs: from 8 s (32 atoms, 54 k-points, light settings) to 69 s (64 atoms, 48 k-points, spin-polarised) on 16 vCPUs (AMD EPYC), summing to 8.2 min.", "r²SCAN relaxation, 2 runs (spin-polarised): 76 s (32 atoms, 48 k-points, 9 steps) and 85 s (64 atoms, 24 k-points, 7 steps) on 16 vCPUs (AMD EPYC).", "r²SCAN single point with band energies, 2 runs (32 atoms, 96 k-points, spin-polarised): 65 s (bands at 54 k-points) and 2.0 min (bands at 197 k-points) on 16 vCPUs (AMD EPYC).", "r²SCAN single point, 2 runs (32 atoms, 96 k-points, spin-polarised): 39 to 55 s each on 16 vCPUs (AMD EPYC).", "r²SCAN single point with band energies (32 atoms, 3×3×3 k-mesh, bands at 15 k-points, spin-polarised): 47 s on 16 vCPUs (Intel Xeon).", "r²SCAN+SOC single point with band energies (32 atoms, 3×3×3 k-mesh, bands at 15 k-points, with a search for the band edges over many further k-points): 2.0 min on 16 vCPUs (Intel Xeon).", "Together these used 6.8 vCPU-hours."]}}